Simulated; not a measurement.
{"formula": "Cu3Mn3Te8", "space_group": "R-3m", "property": "Bader charges", "method": {"name": "r²SCAN, with Bader's analysis of the density", "program": "our DFT code", "known_error": "In our tests on over 100 crystals, our DFT code's and VASP's mean charges of an element differed by 0.01 e in the median, and by about 0.3 e at most, in perchlorates, where our DFT code's match a calculation with all the electrons."}, "notes": ["Sites are numbered by element in the order of the structure's list, and are given only where an element's atoms differ by 0.05 e or more.", "A Bader charge is not an oxidation state: in a salt it's usually smaller, and in an alloy it also counts how the atoms share the space.", "Our own script averages the atoms' charges, and gives any maximum of the density on a bond between two like atoms of a non-metal or metalloid to those atoms.", "Electrons between the atoms, as in an electride, count as an atom's unless the density has a maximum there.", "The values leave out spin–orbit coupling.", "The remaining notes are on the crystal's structure and ground state.", "r²SCAN can give a metal moments that are too large, or that the real one lacks, and can choose the wrong order."], "values": {"mean_charges_e": {"Cu": 0.25, "Mn": 0.91, "Te": -0.43}, "charges_of_unlike_sites_e": {"Cu1": 0.31, "Cu2": 0.22, "Te1": -0.5, "Te2": -0.41}, "mean_basin_volumes_Å3": {"Cu": 15.7, "Mn": 12.6, "Te": 33.5}}, "structure": {"cell": {"a": 7.913, "c": 19.54}, "sites": [["Cu", "3a", 0, 0, 0], ["Cu", "6c", 0, 0, 0.3767], ["Mn", "9d", 0.5, 0, 0.5], ["Te", "6c", 0, 0, 0.2454], ["Te", "18h", 0.1576, 0.8424, 0.0849]], "relaxed_in": "r²SCAN", "starting_structure": "a calculated one from the Alexandria database"}, "ground_state": {"method": "r²SCAN", "program": "our DFT code", "energy_above_hull_meV_per_atom": 35, "magnetic_order": "ferromagnetic"}, "run_times": {"this_property": ["Our DFT code, r²SCAN single point with Bader charges (14 atoms, 400 k-points, spin-polarised): 70 s on 16 vCPUs (AMD EPYC)."]}}